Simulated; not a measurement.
{"formula": "ScGa(BO3)2", "space_group": "R-3", "property": "refractive index and optical absorption", "method": {"name": "r²SCAN by independent particles, moved to HSE06's gap, without excitons, local fields, phonons or spin–orbit coupling", "program": "dft", "known_error": "In our tests on 54 crystals with direct gaps over 1.2 eV, it missed the refractive index measured below the gap by 3% on average, while Abbe numbers were about a quarter too high, and absorption near the edge was often only half the measured."}, "notes": ["The onsets share the error of HSE06's gap. In our tests on 19 crystals other than halides to which it gave over 6 eV, HSE06 missed the measured gap, mostly an edge of absorption, by 0.65 eV on average, and was usually too narrow.", "Coordinates of k are in the reciprocal axes of the conventional cell.", "The remaining notes are on the crystal's structure and ground state.", "The gap in r²SCAN is typically 20 to 30% too narrow, by our tests."], "structure": {"cell": {"a": 4.659, "c": 14.808}, "sites": [["Sc", "3a", 0, 0, 0], ["Ga", "3b", 0, 0, 0.5], ["B", "6c", 0, 0, 0.2442], ["O", "18f", 0.0129, 0.3018, 0.2461]], "relaxed_in": "r²SCAN", "starting_structure": "a calculated one, made by putting other elements into a structure from the Materials Project or the Crystallography Open Database and relaxing it with the learned potential PET-OMat"}, "values": {"refractive_index_at_long_wavelengths": 1.81, "electronic_permittivity": 3.27, "refractive_index_at_589_nm": 1.83, "refractive_index_at_589_nm_by_polarisation": {"across c": 1.85, "along c": 1.79}, "birefringence_at_long_wavelengths": 0.059, "birefringence_at_589_nm": 0.061, "abbe_number": 59, "onset_of_direct_absorption_at_1_per_μm_eV": 6.71, "onset_above_band_gap_eV": 0.2, "onset_of_direct_absorption_at_10_per_μm_eV": 6.9, "direct_absorption_at_589_nm_per_μm": 0, "efficiency_of_an_ideal_solar_cell_0.5_μm_thick_by_direct_absorption_percent": 0.0}, "ground_state": {"method": "r²SCAN", "program": "dft", "energy_above_hull_meV_per_atom": 0, "magnetic_order": "none"}, "notes_on_the_results": {"notes": ["Every transition is moved up by 1.54 eV, which makes the least direct gap 6.68 eV, as in HSE06. The band gap in HSE06 is 6.51 eV, and without phonons nothing is absorbed between the two.", "The transition across r²SCAN's least direct gap, at the zone-boundary point k = (0.5, 0, 0.5), is weak: its Kane energy 2|p|²/m is 0.05 eV, as a mean over polarisations (0.04 across c and 0.06 along c). The first transition at that point whose mean Kane energy is 1 eV or more lies 3.01 eV higher.", "The polarisations' onsets lie close together: their spread, from where one reaches 1 per μm to where all do, is 0.03 eV.", "Up to 14 eV, the mean ε₂, smoothed, has peaks of 2.3 at 7.5 eV, 2.8 at 8.9 eV, 4.6 at 10.5 eV and 3.5 at 11.9 eV."]}, "run_times": {"this_property": ["HSE06 single point with band energies (10 atoms, 4×4×4 k-mesh, bands at 1 k-point): 11 s on 16 vCPUs (AMD EPYC).", "r²SCAN single point with independent-particle optics, 2 runs (10 atoms, 196 k-points): 8 s (1 k-point for the optics, 22 empty bands) and 71 s (29 empty bands) on 4 vCPUs (AMD EPYC).", "Together these used 8.2 vCPU-minutes."]}}